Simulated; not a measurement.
{"formula": "C3H2KN5O5", "space_group": "P2_1/c", "property": "refractive index and optical absorption", "method": {"name": "r²SCAN+rVV10 by independent particles, moved to HSE06's gap, without excitons, local fields, phonons or spin–orbit coupling", "program": "dft", "known_error": "In our tests on 54 crystals with direct gaps over 1.2 eV, it missed the refractive index measured below the gap by 3% on average, while Abbe numbers were about a quarter too high, and absorption near the edge was often only half the measured."}, "notes": ["Local fields would lower the index and the absorption most for light polarised perpendicular to its layers. In our tests on four layered semiconductors, that index less the one within the layers was 0.2 to 0.6 too high, so a large birefringence may be half the real one, and a small one many times too small or of the wrong sign.", "The onsets share the error of HSE06's gap. In our tests on 150 semiconductors to which it gave 1 to 4 eV, HSE06 missed the measured gap by 0.3 eV on average, and was up to about 1 eV too narrow in ionic ones.", "The remaining notes are on the crystal's structure and ground state.", "The gap in r²SCAN+rVV10 is typically 20 to 30% too narrow, by our tests."], "values": {"refractive_index_at_long_wavelengths": 1.8, "electronic_permittivity": 3.23, "refractive_index_at_589_nm": 1.87, "refractive_index_at_589_nm_by_polarisation": {"along b": 1.72, "at 11° from a": 1.9, "at 23° from c": 1.98}, "birefringence_at_long_wavelengths": 0.255, "birefringence_at_589_nm": 0.263, "abbe_number": 13, "onset_of_direct_absorption_at_1_per_μm_eV": 3.09, "onset_above_band_gap_eV": 0.02, "onset_of_direct_absorption_at_10_per_μm_eV": 3.94, "direct_absorption_at_589_nm_per_μm": 0, "efficiency_of_an_ideal_solar_cell_0.5_μm_thick_by_direct_absorption_percent": 2.8}, "structure": {"cell": {"a": 10.255, "b": 7.328, "c": 9.668, "beta": 102.33}, "sites": [["K", "4e", 0.0964, 0.0997, 0.1911], ["C", "4e", 0.2203, 0.5305, 0.1083], ["C", "4e", 0.246, 0.5354, 0.2612], ["C", "4e", 0.3485, 0.6031, 0.4702], ["O", "4e", 0.0508, 0.7289, 0.098], ["O", "4e", 0.0936, 0.6374, 0.8991], ["O", "4e", 0.3081, 0.0617, 0.4177], ["O", "4e", 0.3518, 0.636, 0.3334], ["O", "4e", 0.4041, 0.1414, 0.6307], ["N", "4e", 0.1187, 0.6352, 0.0306], ["N", "4e", 0.1846, 0.0483, 0.8456], ["N", "4e", 0.2496, 0.0054, 0.9833], ["N", "4e", 0.3127, 0.0606, 0.5466], ["N", "4e", 0.4398, 0.6835, 0.57], ["H", "4e", 0.4519, 0.6432, 0.6718], ["H", "4e", 0.5143, 0.7551, 0.5409]], "relaxed_in": "r²SCAN+rVV10", "starting_structure": "a measured one from the Crystallography Open Database"}, "ground_state": {"method": "r²SCAN+rVV10", "program": "dft", "energy_above_hull_meV_per_atom": 577, "magnetic_order": "none"}, "notes_on_the_results": {"notes": ["Every transition is moved up by 0.92 eV, which makes the least direct gap 3.07 eV, as in HSE06. That is also its band gap.", "The transition across r²SCAN+rVV10's least direct gap, at Γ, is forbidden or nearly so: its Kane energy 2|p|²/m is under 0.01 eV. The first transition at that point whose mean Kane energy is 1 eV or more lies 1.07 eV higher.", "The polarisations' onsets lie close together: their spread, from where one reaches 1 per μm to where all do, is 0.06 eV.", "Up to 10 eV, the mean ε₂, smoothed by 0.1 eV, has 7 peaks, of which the lowest in energy and the most prominent are 0.64 at 3.2 eV, 4.9 at 4.2 eV, 2.8 at 5.5 eV and 2.9 at 6.7 eV.", "The mean indices, the absorption, its onsets and the efficiency are from n and k averaged over the three principal polarisations, whose permittivities are the eigenvalues of the complex tensor. The electronic permittivity is the mean of those eigenvalues in the static limit, and so needn't be the mean index squared.", "Sunlight (AM1.5G) offers 1.5 mA/cm² above the band gap of 3.07 eV, of which a film 500 nm thick on a mirror, with no reflection at its front, absorbs 1.1. With only the radiative loss of a perfect absorber with that gap, a film's efficiency would be 2.8%.", "At photon energies where a polarisation has a negative ε₁ and an ε₂ under 0.05, it reflects light and hardly absorbs it, so its k counts as zero in the absorption, the onsets and the efficiency."]}, "run_times": {"this_property": ["HSE06 single point with band energies (64 atoms, 18 k-points, bands at 6 k-points): 53 s on 32 vCPUs (AMD EPYC).", "r²SCAN+rVV10 single point with independent-particle optics (64 atoms, 24 k-points, 321 bands, k·p interpolation between the k-points): 47 s on 16 vCPUs (AMD EPYC).", "r²SCAN+rVV10 single point with independent-particle optics (64 atoms, 24 k-points, 1 k-point for the optics, 85 empty bands): 36 s on 16 vCPUs (AMD EPYC).", "Together these used 50 vCPU-minutes."]}}